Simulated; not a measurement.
{"formula": "CoPS3", "space_group": "C2/m", "property": "relaxed structure and ground state", "method": {"name": "vdW-DF3-opt2", "program": "VASP 6.6.1", "in_general": "The crystal is relaxed with density functional theory in VASP, a plane-wave PAW code, using vdW-DF3-opt2, a nonlocal van der Waals functional, with spin. DFT starts from a learned potential's guess (PET-MAD or PET-OMat) where that lies near the starting structure, and from the starting structure too where the guess goes far. A few collinear magnetic orders are tried wherever a moment survives, and the relaxation keeps the starting symmetry unless such an order lowers it. All this is at 0 K, for perfectly ordered crystals, without zero-point energy, spin–orbit coupling or a Hubbard U. VASP gives the energies, forces and stresses, and our own optimiser moves the atoms and the cell, with the stress corrected for the finite cutoff."}, "structure": {"cell": {"a": 5.807, "b": 10.004, "c": 6.234, "beta": 107.75}, "sites": [["Co", "4g", 0, 0.1677, 0], ["P", "4i", 0.4378, 0, 0.8113], ["S", "4i", 0.2062, 0, 0.2279], ["S", "8j", 0.2403, 0.1833, 0.7712]], "relaxed_in": "vdW-DF3-opt2", "starting_structure": "a calculated one from the Materials Project", "before_relaxation": {"space_group": "C2/m", "cell": {"a": 5.77, "b": 9.993, "c": 6.86, "beta": 106.34}, "sites": [["Co", "4g", 0, 0.1667, 0], ["P", "4i", 0.4443, 0, 0.8357], ["S", "4i", 0.2189, 0, 0.2182], ["S", "8j", 0.25, 0.1773, 0.7826]]}}, "values": {"volume_Å3_per_atom": 17.24, "density_g_per_cm3": 3.58, "formation_energy_eV_per_atom": -0.298, "band_gap_eV": 0.0, "magnetic_order": "none"}, "notes_on_the_results": {"notes": ["Relaxed CoPS₃: space group C2/m, 10 atoms in the primitive cell, 17.24 Å³ per atom, 3.58 g/cm³", "Neighbours: Co has 6 S (4 at 2.28 and 2 at 2.29 Å) [CoS₆ octahedron, angles 86 to 99°]. P has 3 S (2 at 2.14 and 1 at 2.15 Å) and 1 P at 2.24 Å. S1 has 1 P at 2.15 Å and 2 Co at 2.29 Å. S2 has 1 P at 2.14 Å and 2 Co at 2.28 Å. The shortest Co–Co distance is 3.34 Å.", "The strongest bonds, judged by their lengths, form layers, and the shortest contact between those is P–S at 3.47 Å.", "Formation energy: −0.298 eV per atom, from ferromagnetic hcp Co (space group P6_3/mmc), black P (space group Cmce; measured enthalpies usually start from red P or else from white P, which lies higher) and orthorhombic S₈ (space group Fddd).", "Magnetism: no moments. No lower state came from starting with parallel or opposed spins.", "Band gap (vdW-DF3-opt2): none, so it is a metal. The density of states at the Fermi level, averaged over about 0.1 eV, is 0.30 per eV per atom."]}, "run_times": {"this_calculation": ["The learned potential PET-OMat, first guess at the structure, which DFT may not use (10 atoms): 9 s on 4 vCPUs (AMD EPYC).", "VASP, vdW-DF3-opt2 single point, 12 runs (10 atoms, light settings): from 33 s (24 k-points, spin-polarised) to 4.2 min (135 k-points, spin-polarised) on 16 vCPUs, summing to 26 min.", "VASP, vdW-DF3-opt2 single point, 7 runs (20 atoms, spin-polarised, light settings): from 2.5 min (96 k-points) to 4.4 min (80 k-points) on 32 vCPUs, summing to 23 min.", "The learned potential PET-OMat, finite-difference Hessian to precondition DFT's relaxation, 4 runs (10 atoms): 8 to 11 s each on 4 vCPUs, summing to 37 s.", "VASP, vdW-DF3-opt2 relaxation, 4 runs (10 atoms): from 3.3 min (5×5×5 k-mesh, 3 steps) to 85 min (108 k-points, spin-polarised, 14 steps) on 16 vCPUs, summing to 2.1 h.", "VASP, vdW-DF3-opt2 single point with band energies (10 atoms, 256 k-points, bands at 964 k-points): 10 min on 16 vCPUs (AMD EPYC).", "Together these used 55 vCPU-hours."]}}